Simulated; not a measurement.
{"formula": "Ba2YGaTe5", "space_group": "Cmc2_1", "property": "point defect", "of": {"defect": "Y on Ga's site"}, "method": {"name": "r²SCAN+rVV10 supercell at one k-point, searched from several starting structures in PBEsol, corrected for its size, and set against HSE06's band edges", "program": "VASP 6.6.1, with our DFT code for the band edges and the permittivity, and pydefect 0.10.1 for the correction", "known_error": "This sort of defect wasn't checked systematically, but donors' levels deeper than 0.1 eV were 0.4 eV from measured ones on average, and anion vacancies' 0.6 eV; formation energies were 0.5 eV off for Schottky and Frenkel pairs, nearly all in halides, and a like calculation of neutral oxygen vacancies was 0.8 eV off."}, "notes": ["Charges from +2 to −2 were calculated, in a supercell of 54 atoms whose images lie 12.1 Å apart. There, at one mean-value k-point, away from Γ, VASP relaxed 16 defect structures with PBEsol, and then, with r²SCAN+rVV10, the best at each charge that the defect held. A relaxation stops, often at its first step in the second functional, once it is predicted to gain under 4 meV more in the first or 8 meV in the second, and that gain is counted. One that runs out of steps may have up to 50 meV left. The size correction (after Kumagai and Oba) uses a static permittivity of 13.4 to 14.4 by axis.", "An electron that might trap itself beside it wasn't sought. Only the nearest neighbours are listed, so longer bonds may be left out.", "The remaining notes are on the crystal's structure and ground state.", "Without spin–orbit coupling, a narrow gap in r²SCAN+rVV10 of a compound of Sb, Te, Hg or Tl can be too wide as well as too narrow.", "With spin–orbit coupling a gap in r²SCAN+rVV10 is usually too narrow, so it needn't be nearer the real one than the gap without."], "values": {"host_band_gap_eV": 1.08, "stable_charges": [0], "transition_levels": [], "formation_energy_with_fermi_level_at_valence_band_top_eV": {"0": 0.45, "-2": 3.39}, "formation_energy_with_fermi_level_in_mid_gap_eV": 0.45, "growth_for_these_energies": {"favours_the_defect": "most", "chemical_potentials_from_elements_at_0_K_eV": {"Y": -3.4, "Ga": -0.2}, "in_equilibrium_with": ["solid BaTe from the Materials Project", "solid BaY₂Te₄ from the Materials Project"]}, "opposite_growth": {"chemical_potentials_from_elements_at_0_K_eV": {"Y": -3.42, "Ga": -0.2}, "in_equilibrium_with": ["solid BaTe from the Materials Project", "solid BaGa₂Te₄ (structure by analogy)"], "adds_to_formation_energy_eV": 0.01}}, "structure": {"cell": {"a": 4.467, "b": 20.16, "c": 14.149}, "sites": [["Ba", "4a", 0, 0.1215, 0], ["Ba", "4a", 0, 0.1268, 0.3612], ["Y", "4a", 0, 0.204, 0.6625], ["Ga", "4a", 0, 0.4405, 0.2609], ["Te", "4a", 0, 0.0439, 0.653], ["Te", "4a", 0, 0.2969, 0.0175], ["Te", "4a", 0, 0.3126, 0.3168], ["Te", "4a", 0, 0.3518, 0.6795], ["Te", "4a", 0, 0.4984, 0.9207]], "relaxed_in": "r²SCAN+rVV10", "starting_structure": "a measured one from the Crystallography Open Database"}, "ground_state": {"method": "r²SCAN+rVV10", "program": "our DFT code", "energy_above_hull_meV_per_atom": 0, "magnetic_order": "none"}, "notes_on_the_results": {"notes": ["Aligned by the mean electrostatic potential, HSE06's valence-band top lies 0.23 eV below r²SCAN+rVV10's, and its conduction-band bottom 0.17 eV above r²SCAN+rVV10's, whose gap is 0.68 eV with the supercell's settings. These values leave out spin–orbit coupling, which narrows the ground state's gap by 0.23 eV. Unless it is said below, a deep level stays put while those edges move, so its depth changes by that edge's shift.", "The defect is neutral at every Fermi level, with no level in the gap. No negative state was found to be stable in the gap (though the crossing (0/−2) lies only 0.39 eV inside the conduction band).", "At a charge of 0, it has 5 Te at 2.91 to 3.39 Å, where Ga had 4 Te at 2.58 to 2.72 Å, and lies 0.7 Å off the site.", "At a charge of −2 it or the atoms near it can rearrange, but the best such structure that was found misses being stable by 0.78 eV where it comes nearest: it has 6 Te at 2.98 to 3.48 Å, where Ga had 4 Te at 2.58 to 2.72 Å, and lies 0.9 Å off the site."]}, "run_times": {"this_property": ["Our DFT code, r²SCAN single point (18 atoms, 20 k-points): 29 s on 4 vCPUs (AMD EPYC).", "Our DFT code, r²SCAN single point (18 atoms, 81 k-points): 22 s on 16 vCPUs (AMD EPYC).", "Our DFT code, r²SCAN single point with band energies, 2 runs (18 atoms, 40 k-points): 23 s (bands at 16 k-points) and 54 s (bands at 66 k-points) on 16 vCPUs (AMD EPYC).", "Our DFT code, r²SCAN single point with band energies (18 atoms, 40 k-points, bands at 4 k-points): 37 s on 4 vCPUs (AMD EPYC 9R45).", "Our DFT code, HSE06 single point with band energies (18 atoms, 24 k-points, bands at 1 k-point): 4.0 min on 32 vCPUs (AMD EPYC).", "Our DFT code, r²SCAN DFPT Γ-point phonons, permittivity and Born charges with their ground state (18 atoms, 81 k-points, further k-points of its own for the field's response): 16 s on one H100 GPU.", "pydefect, finite-size charge corrections, 17 runs: 2 to 6 s each on 4 vCPUs, summing to 56 s.", "Its runs, timed or not, include those on the perfect crystal, and any on an element, but not those behind its hull of competing phases."]}}